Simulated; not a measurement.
{"formula": "K2PuHfS4", "space_group": "P2/m", "property": "band gap", "method": {"name": "HSE06, without phonons or spin–orbit coupling", "program": "dft", "known_error": "In our tests HSE06 left no gap in two magnets that are measured to have one of about 1 eV or more."}, "notes": ["The calculation keeps the crystal's symmetry, so it could miss a gap that needs orbitals or charges to order, or atoms to pair.", "The remaining notes are on the crystal's structure and ground state.", "A partly filled 5f shell has several states in r²SCAN, and a calculation can end in one that is up to 0.1 eV per atom above the lowest, with another gap and another ranking of the magnetic orders. In our tests, r²SCAN's volumes for metals with moments on plutonium ran from 6% too small to 10% too large.", "The ground state's moments on plutonium are the spins alone, without the orbital moments that spin–orbit coupling brings. The real moments on plutonium, and their order, may be quite different, and in many such metals they vanish.", "DFT can miss strong correlation in the 5f bands of plutonium, so the real states at the Fermi level may be quite different.", "r²SCAN can give a metal moments that are too large, or that the real one lacks, and can choose the wrong order."], "caution": "The crystal's structure or ground state is in some doubt; see the notes after the results.", "values": {"band_gap_eV": 0.0}, "structure": {"cell": {"a": 6.91, "b": 3.903, "c": 7.641, "beta": 106.8}, "sites": [["K", "1a", 0, 0, 0], ["K", "1e", 0.5, 0.5, 0], ["Pu", "1f", 0, 0.5, 0.5], ["Hf", "1g", 0.5, 0, 0.5], ["S", "2m", 0.2605, 0, 0.7035], ["S", "2n", 0.2878, 0.5, 0.3036]], "relaxed_in": "r²SCAN", "starting_structure": "a calculated one from the Alexandria database"}, "ground_state": {"method": "r²SCAN", "program": "dft", "energy_above_hull_meV_per_atom": 29, "band_gap_eV": 0.0, "band_gap_with_spin_orbit_eV": 0.0, "magnetic_order": "antiferromagnetic", "kind_of_order_is_decided_in_this_method": false}, "notes_on_the_results": {"notes": ["The remaining notes are on the crystal's structure and ground state.", "The magnetic order is undecided, since the lowest states are too close to rank with confidence.", "Spin–orbit coupling takes the ground state's density of states at the Fermi level from 0.38 to 0.70 per eV per atom. So large a change may come from a sharp peak, and is then unreliable."]}, "run_times": {"this_property": ["HSE06 single point with band energies, 2 runs (32 atoms, 18 k-points, bands at 10 k-points, spin-polarised): 2.5 to 3.3 h each on 32 vCPUs (Intel Xeon).", "PBEsol+U single point, 2 runs (32 atoms, 8 k-points, spin-polarised): 2.1 to 3.2 min each on 4 vCPUs (Intel Xeon).", "PBEsol+U single point (32 atoms, 8 k-points, spin-polarised): 2.8 min on 16 vCPUs (AMD EPYC).", "PBEsol+U search for the lowest filling of the orbitals, with its SCF unconverged (32 atoms, 8 k-points, spin-polarised, light settings): 6.1 min on 4 vCPUs (Intel Xeon).", "HSE06 single point with band energies, with its SCF unconverged, 4 runs (32 atoms, 18 k-points, bands at 10 k-points, spin-polarised): 12 to 20 min each on 32 vCPUs (Intel Xeon), summing to 61 min.", "Together these used 218 vCPU-hours."]}}